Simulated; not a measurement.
{"reaction": "[In(NH₃)₃(H₂O)₃]³⁺ + NH₃ ⇌ [In(NH₃)₄(H₂O)₂]³⁺ + H₂O", "what": "Binding of NH₃, to give In(III) with 4 × ammonia, at a net charge of +3", "ligand": {"name": "ammonia", "as_a_neutral_molecule": "NH₃", "SMILES_without_its_movable_protons,_and_with_its_donors_numbered": "[NH3:1]"}, "about": "An equilibrium in water at 25 °C and infinite dilution, of the sort that decides what wet etches, cleans and polishes dissolve and keep in solution. A complex here has one central atom, and is given in its lowest form found, with whatever number of bound waters that has. Ions and ligands are crossed to fill series, so many of these species would really precipitate, polymerise or react further, or form too slowly to be seen, and none of that is considered.", "series": ["Binding of NH₃, to give M(III) with 4 × ammonia, at a net charge of +3", "Binding of L, with a charge of 0, to give In(III) with 4 × L, at a net charge of +3", "Binding of NH₃, to give In(III) with n × ammonia, at a net charge of +3"], "method": {"solvent": "There are two models of the water, both inside a continuum. The fuller one gives each solute 12 explicit outer waters, beyond any that are bound to its centre. The other has no outer waters. The continuum has no hydrogen bonds, and hydrates small or highly charged ions too weakly, so without outer waters a reaction that neutralises charge is often too favourable by many powers of ten.", "structures": "The learned potential OrbMol-v2, with a cheap continuum and corrections from DFT, searched the number of bound waters, the donors, the protons' places, the shape and the conformation. The lowest forms were then relaxed in B3LYP-D4 by PySCF, in C-PCM water with SMD's radii, with def2-SVP on H to F, def2-TZVP on heavier atoms (less the main groups' f functions), and diffuse functions on N, chalcogens and halogens. They were ranked by their free energy in ωB97M-V, the main method, less 8 kJ/mol for each bound water, which is our estimate of its gain from outer waters. The lowest was given outer waters, as were any close second and any likely form with one or two more bound waters, which may last only among outer ones. The lowest of those was then taken, by that method and the potential's vibrations, or by DFT's own where those were in doubt. It's used in every method. The model with no outer waters uses the form from which that cluster was begun, which needn't be its own lowest. Except under its clusters, a species is described below as it is with no outer waters.", "outer_waters": "The learned potential searched about 250 arrangements of the outer waters on that form, and B3LYP-D4 relaxed the whole of the likeliest cluster in which the solute keeps its protons and ligands. Its vibrations are from one-sided differences of DFT's forces, less the potential's estimate of their anharmonic error. A solute X has the chemical potential of X(H₂O)₁₂, less that of (H₂O)₁₂ at a twelfth of the liquid's concentration. One minimum so stands for the liquid's many arrangements. Bound waters may come off as it relaxes, which leaves more than 12 outer ones, and those further ones are subtracted at water's own chemical potential. The solute's conformation isn't searched again among the waters, so it may keep an inner hydrogen bond that they would really open. A free ligand, or an ion with only water's ligands, usually has the mean of two or three independent searches. Any CCSD(T) value with outer waters is ωB97M-V's, plus what CCSD(T) changes in the reaction without them, in which each proton is for this counted as H₃O⁺ less H₂O. There is none if a species has another form among the waters.", "free_energies": "All methods share the terms for nuclear motion: a rigid rotor with B3LYP-D4's unscaled harmonic vibrations, from differences of its forces, with Grimme's free-rotor entropy for modes under about 100 cm⁻¹. Small imaginary wavenumbers, which waters' nearly free turns often give, count as real. The terms include the spin's multiplicity and the symmetry number, which for a complex and its clusters is that of its donors on the nearest ideal polyhedron, halved if it's chiral and its ligand isn't. A linear complex has the whole molecule's, if that is larger. Other forms, conformers and orbital degeneracy aren't counted. Solutes are at 1 mol/L, and water is the pure liquid.", "energies": "Final energies are single points by PySCF, in the def2-TZVPD basis with density fitting, in SMD's continuum of water at 25 °C, with SMD18's radii for Br and I and at least 2 Å for each metal. Elements past Kr have def2's scalar-relativistic core potentials, and there is no other relativity, no spin–orbit coupling and no counterpoise correction. The second continuum is C-PCM, with 1.2 times the van der Waals radii (1.32 Å for H, and at least 2.4 Å for metals) and no surface tensions. The values in a vacuum are on the same structures. There most ions with two or more negative charges don't bind their last electrons, which only the basis holds in. CCSD(T) is a composite estimate of its basis limit in a vacuum, with ωB97M-V's solvation energy added: Hartree–Fock in quadruple zeta, MP2's correlation extrapolated from triple and quadruple zeta (both by PySCF), and Psi4's DLPNO-CCSD(T) less its local MP2 in triple zeta, with its normal cut-offs, but for a tight one on pairs and looser ones on triples. The bases are jun-cc-pV(n+d)Z for H, B to F and Al to Cl, cc-pwCVnZ for the d block, and aug-cc-pwCVnZ less its highest diffuse shell for the heavier p block, with core potentials from Cu on. The d block's outer cores and the heavier p block's d shells are correlated, and other cores are frozen. On 14 small reactions of ours, the local approximation was 0.014 eV (0.6% of their mean size) from canonical CCSD(T) on average, and at most 0.04 eV (3%), and bound every complex a little too weakly.", "water": "With outer waters, a water molecule's chemical potential is the step from (H₂O)₁₂ to (H₂O)₁₃, by the means of about 16 searches of each. Without them, it's that of one molecule in the continuum, at 55.34 mol/L.", "properties": "Charges, spins and Wiberg's bond orders are of ωB97M-V's orbitals in SMD, in intrinsic atomic orbitals that are built on the free atoms' Hartree–Fock orbitals. The frontier levels are that calculation's too, where the lowest empty one is often a diffuse state, and the dipole is about the centre of mass.", "tests": "Of 464 species that were searched again with twice the starts, 13 came out over 14 kJ/mol lower with outer waters, which is 2.5 powers of ten in a constant, and 13 as much higher. The largest fall was 25 kJ/mol. Of 925 searches of outer waters on ions that had several, 1 ended over 25 kJ/mol above their middle one, or the lower of two. Such a stray is left out, but wouldn't be noticed in a complex with a ligand, which nearly always has only one. In 189 reactions with no outer waters, ωB97M-V/def2-QZVPPD was 2.9 kJ/mol from the main method on average (4.2% of their free energies' mean size). In 189 reactions with no outer waters, ωB97M-V by Psi4 was 0.9 kJ/mol from the main method on average (1.3% of their free energies' mean size).", "runs": "The runs below include those on rival forms, whose warnings needn't apply to the forms that are used."}, "results": [{"model": "with 12 outer waters", "equation": "[In(NH₃)₃(H₂O)₃]³⁺ + NH₃ ⇌ [In(NH₃)₄(H₂O)₂]³⁺ + H₂O", "known_error": "Against 553 binding constants that were measured, or follow from measured constants, ωB97M-V's values with 12 outer waters were 2.5 powers of ten off on average (50% of their mean size), with a mean error of +1.8. The other methods' average misses were: PBE0-D3(BJ) 3.3, r²SCAN-D4 2.9, CCSD(T) 2.5 (on 131). Between like-charged cases that differ only in the ion or the ligand, the 2741 changes were off by 67% of their measured mean size, and 92% of the 1754 of a power of ten or more had the right sign. Within one oxidation state, the 2708 changes were off by 67% of their measured mean size, and 92% of the 1736 of a power of ten or more had the right sign. The check of ωB97M-V, whose marks were 2 powers of ten, 50% and 85%, was missed. For the 270 with a ligand that we class, like this one, as binding by one donor, the mean error was +0.3, with a standard deviation of 1.9. For the 17 with this ion, the mean error was +0.4, with a standard deviation of 2.4. For the 23 with this ligand, the mean error was +1.3, with a standard deviation of 1.1. Too few have this case's charges to give an error for those.", "scatter": "Independent searches of one solute's outer waters scatter by about 6 kJ/mol, which here is a standard deviation of about 1.5 in the value.", "log₁₀ K of binding": {"ωB97M-V": 5.4, "PBE0-D3(BJ)": 5.0, "r²SCAN-D4": 3.5, "CCSD(T)": 5.6}, "agreement": "The 4 methods agree in sign, and span 2.1, or 39% of ωB97M-V's value. They share the structures and the model of the water, whose errors aren't in that spread."}, {"model": "with no outer waters", "equation": "[In(NH₃)₃(H₂O)₃]³⁺ + NH₃ ⇌ [In(NH₃)₄(H₂O)₂]³⁺ + H₂O", "known_error": "Against 553 binding constants that were measured, or follow from measured constants, ωB97M-V's values with no outer waters were 9.3 powers of ten off on average (185% of their mean size), with a mean error of +9.3. The other methods' average misses were: PBE0-D3(BJ) 10.0, r²SCAN-D4 10.1, LC-ωPBE-D3(BJ) 10.4, CCSD(T) 9.1 (on 188). Between like-charged cases that differ only in the ion or the ligand, the 2741 changes were off by 121% of their measured mean size, and 93% of the 1754 of a power of ten or more had the right sign. Within one oxidation state, the 2708 changes were off by 120% of their measured mean size, and 93% of the 1736 of a power of ten or more had the right sign. The check of ωB97M-V, whose marks were 2 powers of ten, 50% and 85%, was missed. For the 270 with a ligand that we class, like this one, as binding by one donor, the mean error was +6.9, with a standard deviation of 5.1. For the 17 with this ion, the mean error was +11.2, with a standard deviation of 5.1. For the 23 with this ligand, the mean error was +3.0, with a standard deviation of 1.5. Too few have this case's charges to give an error for those.", "log₁₀ K of binding": {"ωB97M-V": 6.2, "PBE0-D3(BJ)": 7.0, "r²SCAN-D4": 6.3, "LC-ωPBE-D3(BJ)": 7.1, "CCSD(T)": 6.3}, "agreement": "The 5 methods agree in sign, and span 0.9, or 15% of ωB97M-V's value. They share the structures and the model of the water, whose errors aren't in that spread.", "in_another_continuum": {"ωB97M-V in C-PCM": 7.5}}], "free_energy's_parts_kJ_per_mol": {"ωB97M-V energy in a vacuum": -66.7, "ωB97M-V SMD solvation": 22.7, "B3LYP-D4 nuclear motion, with spin and symmetry": 8.8, "total with no outer waters": -35.2, "ωB97M-V change to the model with outer waters": 4.2, "total with 12 outer waters": -30.9}, "species": [{"species": "[In(NH₃)₃(H₂O)₃]³⁺", "spin": "singlet", "coordination_number": 6, "shape": "octahedral", "opposite_each_other": ["H₂O and NH₃", "H₂O and NH₃", "H₂O and NH₃"], "bonds_to_the_centre": [{"donor": "NH₃", "B3LYP-D4_lengths_Å": [2.228, 2.231, 2.232], "ωB97M-V_bond_orders": [0.4, 0.4, 0.4]}, {"donor": "H₂O", "B3LYP-D4_lengths_Å": [2.27, 2.27, 2.272], "ωB97M-V_bond_orders": [0.28, 0.28, 0.28]}], "ωB97M-V_charges_e": {"In": 1.68, "NH₃, on average": 0.26, "H₂O, on average": 0.18}, "most_positive_proton": {"on": "O", "ωB97M-V_charge_e": 0.441, "B3LYP-D4_bond_length_Å": 0.973}, "ωB97M-V_levels_eV": {"highest filled": -12.199, "lowest empty": -0.064}, "ωB97M-V_dipole_D": 3.21, "ωB97M-V_SMD_solvation_energy_kJ_per_mol": -1852.5, "CCSD_T1_diagnostic": 0.0102, "B3LYP-D4_zero_point_energy_kJ_per_mol": 495.6, "symmetry_number": 3, "searched": {"relaxations by the learned potential": 352, "constitutions ranked by DFT": 18, "forms that DFT began to relax": 11}, "other_forms": [{"form": "[In(NH₃)₃(H₂O)₄]³⁺", "spin": "singlet", "shape": "pentagonal bipyramidal", "donors": {"NH₃": 3, "H₂O": 4}, "free_energy_above_it_with_no_outer_waters_kJ_per_mol": {"ωB97M-V": 21.1, "PBE0-D3(BJ)": 25.6, "r²SCAN-D4": 19.4, "LC-ωPBE-D3(BJ)": 27.9}}, {"form": "[In(NH₃)₃(H₂O)₂]³⁺", "spin": "singlet", "shape": "trigonal bipyramidal", "donors": {"NH₃": 3, "H₂O": 2}, "free_energy_above_it_with_no_outer_waters_kJ_per_mol": {"ωB97M-V": 20.2, "PBE0-D3(BJ)": 16.6, "r²SCAN-D4": 24.8, "LC-ωPBE-D3(BJ)": 15.4}}], "forms_compared_with_outer_waters": {"about": "Each is from its own search, and as DFT left it. Their free energies are by ωB97M-V and the learned potential's vibrations, and are unsure by about 10 kJ/mol. ", "forms": [{"form": "[In(NH₃)₃(H₂O)₃]³⁺", "spin": "singlet", "shape": "octahedral", "donors": {"NH₃": 3, "H₂O": 3}, "free_energy_kJ_per_mol": 0}, {"form": "[In(NH₃)₃(H₂O)₄]³⁺", "spin": "singlet", "shape": "pentagonal bipyramidal", "donors": {"NH₃": 3, "H₂O": 4}, "free_energy_kJ_per_mol": 3}]}, "its_clusters_with_outer_waters": [{"hydrogen_bonds_given_to_the_outer_waters": 10, "hydrogen_bonds_taken_from_them": 2, "ωB97M-V_charge_on_them_e": 0.57, "B3LYP-D4_bonds_to_the_centre_Å": {"NH₃": [2.237, 2.238, 2.24], "H₂O": [2.233, 2.26, 2.261]}, "ωB97M-V_chemical_potential_less_that_with_no_outer_waters_kJ_per_mol": -18.1}]}, {"species": "NH₃", "spin": "singlet", "most_positive_proton": {"on": "N", "ωB97M-V_charge_e": 0.304, "B3LYP-D4_bond_length_Å": 1.023}, "ωB97M-V_most_negative_donor's_charge_e": -0.91, "ωB97M-V_levels_eV": {"highest filled": -10.225, "lowest empty": 1.528}, "ωB97M-V_dipole_D": 2.06, "ωB97M-V_SMD_solvation_energy_kJ_per_mol": -13.8, "CCSD_T1_diagnostic": 0.0081, "B3LYP-D4_zero_point_energy_kJ_per_mol": 88.7, "symmetry_number": 3, "searched": {"relaxations by the learned potential": 88, "constitutions ranked by DFT": 1, "forms that DFT began to relax": 1}, "its_clusters_with_outer_waters": [{"hydrogen_bonds_given_to_the_outer_waters": 0, "hydrogen_bonds_taken_from_them": 1, "ωB97M-V_charge_on_them_e": -0.11, "ωB97M-V_chemical_potential_less_that_with_no_outer_waters_kJ_per_mol": 13.4}, {"hydrogen_bonds_given_to_the_outer_waters": 0, "hydrogen_bonds_taken_from_them": 1, "ωB97M-V_charge_on_them_e": -0.12, "ωB97M-V_chemical_potential_less_that_with_no_outer_waters_kJ_per_mol": 7.4}, {"hydrogen_bonds_given_to_the_outer_waters": 1, "hydrogen_bonds_taken_from_them": 1, "ωB97M-V_charge_on_them_e": -0.1, "ωB97M-V_chemical_potential_less_that_with_no_outer_waters_kJ_per_mol": 12.0}]}, {"species": "[In(NH₃)₄(H₂O)₂]³⁺", "spin": "singlet", "coordination_number": 6, "shape": "octahedral", "opposite_each_other": ["H₂O and NH₃", "H₂O and NH₃", "NH₃ and NH₃"], "bonds_to_the_centre": [{"donor": "NH₃", "B3LYP-D4_lengths_Å": [2.242, 2.243, 2.249, 2.249], "ωB97M-V_bond_orders": [0.39, 0.39, 0.38, 0.38]}, {"donor": "H₂O", "B3LYP-D4_lengths_Å": [2.305, 2.305], "ωB97M-V_bond_orders": [0.27, 0.27]}], "ωB97M-V_charges_e": {"In": 1.65, "NH₃, on average": 0.25, "H₂O, on average": 0.17}, "most_positive_proton": {"on": "O", "ωB97M-V_charge_e": 0.438, "B3LYP-D4_bond_length_Å": 0.972}, "ωB97M-V_levels_eV": {"highest filled": -11.716, "lowest empty": -0.009}, "ωB97M-V_dipole_D": 0.1, "ωB97M-V_SMD_solvation_energy_kJ_per_mol": -1812.8, "CCSD_T1_diagnostic": 0.0099, "B3LYP-D4_zero_point_energy_kJ_per_mol": 530.1, "symmetry_number": 2, "searched": {"relaxations by the learned potential": 440, "constitutions ranked by DFT": 15, "forms that DFT began to relax": 10}, "other_forms": [{"form": "[In(NH₃)₄(H₂O)]³⁺", "spin": "singlet", "shape": "trigonal bipyramidal", "donors": {"NH₃": 4, "H₂O": 1}, "free_energy_above_it_with_no_outer_waters_kJ_per_mol": {"ωB97M-V": 21.8, "PBE0-D3(BJ)": 18.5, "r²SCAN-D4": 25.8, "LC-ωPBE-D3(BJ)": 17.4}}], "B3LYP-D4_harmonic_wavenumbers_cm⁻¹": "73i 60i 48i 30i 13i 50 74 84 98 110 116 120 149 153 161 266 283 356 381 406 407 430 508 589 597 600 624 625 639 641 652 661 672 1231 1232 1233 1236 1570 1571 1573 1574 1575 1575 1578 1578 1580 1582 3441 3441 3442 3444 3550 3550 3551 3551 3552 3552 3554 3554 3731 3736 3807 3810", "B3LYP-D4_atoms_Å": "In 0.000 0.000 0.000; N 0.585 -0.302 -2.151; H -0.204 -0.141 -2.785; H 0.912 -1.259 -2.317; H 1.338 0.328 -2.444; N -1.374 1.761 -0.265; H -2.283 1.489 -0.654; H -0.977 2.463 -0.898; H -1.557 2.230 0.627; N 1.754 1.318 0.468; H 1.972 1.949 -0.309; H 2.601 0.776 0.664; H 1.573 1.902 1.290; N -1.650 -1.512 -0.137; H -1.288 -2.435 -0.397; H -2.347 -1.251 -0.842; H -2.147 -1.621 0.752; O -0.380 0.108 2.271; O 1.304 -1.824 0.535; H 0.231 -0.417 2.816; H 2.260 -1.718 0.392; H -1.272 -0.131 2.573; H 1.211 -2.134 1.452", "its_clusters_with_outer_waters": [{"hydrogen_bonds_given_to_the_outer_waters": 13, "hydrogen_bonds_taken_from_them": 1, "ωB97M-V_charge_on_them_e": 0.59, "B3LYP-D4_bonds_to_the_centre_Å": {"NH₃": [2.243, 2.245, 2.249, 2.254], "H₂O": [2.273, 2.299]}, "ωB97M-V_chemical_potential_less_that_with_no_outer_waters_kJ_per_mol": -11.9}], "the_first_cluster's_B3LYP-D4_atoms_Å": "In 0.000 0.000 0.000; N 0.550 -0.277 -2.169; H -0.163 0.188 -2.746; H 0.585 -1.268 -2.441; H 1.464 0.128 -2.389; N -1.150 1.900 -0.315; H -1.348 2.036 -1.312; H -0.605 2.707 0.018; H -2.053 1.883 0.177; N 1.918 1.055 0.497; H 2.638 0.850 -0.211; H 2.289 0.768 1.406; H 1.768 2.072 0.533; N -1.752 -1.369 -0.336; H -1.459 -2.186 -0.877; H -2.513 -0.909 -0.857; H -2.150 -1.722 0.537; O -0.476 0.250 2.209; O 1.052 -1.917 0.711; H 0.166 -0.264 2.754; H 1.809 -2.183 0.121; H -1.390 -0.033 2.481; H 1.412 -1.758 1.623; O -3.007 -3.121 2.332; H -2.149 -3.482 1.990; H -3.684 -3.435 1.715; O 1.613 -1.195 3.233; H 2.398 -0.602 3.347; H 1.623 -1.816 3.976; O -2.989 -0.472 2.805; H -3.278 -0.316 3.716; H -3.049 -1.454 2.657; O -3.845 1.328 0.905; H -3.626 0.667 1.605; H -4.572 1.860 1.263; O 3.729 0.500 3.434; H 3.486 1.437 3.496; H 4.357 0.457 2.695; O -1.863 1.172 -3.233; H -2.663 0.865 -2.746; H -2.194 1.551 -4.060; O 2.902 -2.559 -1.111; H 2.280 -2.896 -1.802; H 3.538 -3.272 -0.946; O -3.897 0.269 -1.605; H -4.006 0.684 -0.714; H -4.776 -0.038 -1.871; O 0.919 -3.216 -2.860; H 0.334 -3.920 -2.537; H 1.126 -3.463 -3.775; O 3.648 0.047 -1.708; H 4.601 0.151 -1.842; H 3.511 -0.912 -1.529; O 0.907 3.905 0.637; H 1.199 4.627 0.059; H 0.829 4.310 1.515; O -0.596 -4.058 1.435; H -0.019 -3.331 1.108; H -0.687 -4.666 0.686"}], "run_times": ["a search by a learned potential (OrbMol-v2, with a cheap continuum), with single points by B3LYP-D4 in C-PCM water in PySCF, 3 runs (3 to 28 atoms): 18 to 384 s each on 8 vCPUs (AMD EPYC, Intel Xeon).", "relaxation of the likeliest forms by B3LYP-D4 in C-PCM water, in PySCF, 4 runs (26 to 29 atoms): 54 to 944 s each on 8 vCPUs (AMD EPYC, Intel Xeon).", "a search by a learned potential (OrbMol-v2, with a cheap continuum), with single points and forces by B3LYP-D4 in C-PCM water in PySCF (28 atoms): 644 s on 8 vCPUs (AMD EPYC).", "relaxation of the likeliest forms by B3LYP-D4 in C-PCM water, in PySCF, 2 runs (3 to 4 atoms): 17 to 23 s each on 4 vCPUs (AMD EPYC).", "vibrations by B3LYP-D4 in C-PCM water, in PySCF, 2 runs (3 to 4 atoms): 5 to 7 s each on 4 vCPUs (AMD EPYC).", "def2-TZVPD single points in PySCF, in four functionals in SMD water, and in ωB97M-V also in C-PCM and a vacuum, 10 runs (3 to 25 atoms): 11 to 681 s each on 4 vCPUs (AMD EPYC).", "vibrations by B3LYP-D4 in C-PCM water, in PySCF, 5 runs (19 to 25 atoms): 257 to 578 s each on 16 vCPUs (AMD EPYC, Intel Xeon).", "a search of outer waters by a learned potential (OrbMol-v2, with a cheap continuum), 6 runs (40 to 61 atoms): 514 to 1,107 s each on 32 vCPUs (AMD EPYC, Intel Xeon).", "relaxation with outer waters by B3LYP-D4 in C-PCM water, in PySCF, 6 runs (40 to 61 atoms): 252 to 1,464 s each on 16 vCPUs (AMD EPYC, Intel Xeon).", "def2-TZVPD single points in PySCF, in three functionals in SMD water, 2 runs (58 to 59 atoms): 1,127 to 1,128 s each on 16 vCPUs (AMD EPYC).", "def2-TZVPD single points in PySCF, in three functionals in SMD water (61 atoms): 861 s on 32 vCPUs (AMD EPYC).", "vibrations with outer waters by B3LYP-D4 in C-PCM water, in PySCF, 7 runs (40 to 59 atoms): 763 to 3,544 s each on 32 vCPUs (AMD EPYC).", "def2-TZVPD single points in PySCF, in three functionals in SMD water, 3 runs (40 atoms): 663 to 699 s each on 8 vCPUs (AMD EPYC).", "a search by a learned potential (OrbMol-v2, with a cheap continuum), with single points by B3LYP-D4 in C-PCM water in PySCF (29 atoms): 256 s on 16 vCPUs (AMD EPYC).", "a search by a learned potential (OrbMol-v2, with a cheap continuum), with single points and forces by B3LYP-D4 in C-PCM water in PySCF (29 atoms): 295 s on 16 vCPUs (AMD EPYC).", "a search for forms with more bound waters by a learned potential (OrbMol-v2, with a cheap continuum), with single points by B3LYP-D4 in C-PCM water in PySCF (26 atoms): 55 s on 8 vCPUs (AMD EPYC)."]}